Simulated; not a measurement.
{"formula": "Cu6Zn3As4S12", "space_group": "R3", "property": "point defect", "of": {"defect": "Pr on Cu's site", "site": ["Cu", "9b", 0.0526, 0.1674, 0.6776]}, "method": {"name": "HSE06 supercell at one k-point, with the atoms held where r²SCAN left them after a search in PBEsol, and corrected for its size, with the 4f electrons of Pr held in the core, as many as Pr³⁺ has", "program": "VASP 6.6.1, with our DFT code for the band gap and the permittivities, and pydefect 0.10.1 for the correction", "known_error": "This sort of defect wasn't checked systematically, but donors' levels deeper than 0.1 eV were 0.3 eV from measured ones on average, and anion vacancies' 0.5 eV; any level at which the 4f shell of Pr gains or loses an electron is missing, and so is any charge that needs one."}, "notes": ["Charges from +2 to 0 were calculated, in a supercell of 50 atoms whose images lie 9.9 Å apart. There, at one mean-value k-point, away from Γ, VASP relaxed twelve defect structures with PBEsol, and then, with r²SCAN, the best at each charge that the defect held. A relaxation stops, often at its first step in the second functional, once it is predicted to gain under 4 meV more in the first or 8 meV in the second, and that gain is counted. One that runs out of steps may have up to 50 meV left. The size correction (after Kumagai and Oba) uses a static permittivity of 12.1 to 12.3 by axis. Of two sites it is on the one that is lowest at a charge of +2, by 0.13 eV in PBEsol. Its other charges were started only there, and on another site its levels may differ.", "Only the nearest neighbours are listed, so longer bonds may be left out.", "The remaining notes are on the crystal's structure and ground state.", "r²SCAN puts Cu's and Ag's filled d levels too high, so such a compound's gap is typically 0.6 to 1.1 eV too narrow, and can close."], "structure": {"cell": {"a": 13.43, "c": 9.141}, "sites": [["Cu", "9b", 0.037, 0.592, 0], ["Cu", "9b", 0.0526, 0.1674, 0.6776], ["Zn", "9b", 0.1067, 0.3584, 0.9963], ["As", "3a", 0, 0, 0.3121], ["As", "9b", 0.1629, 0.1168, 0.9969], ["S", "9b", 0.0311, 0.5977, 0.7501], ["S", "9b", 0.0453, 0.1694, 0.4274], ["S", "9b", 0.1052, 0.3551, 0.7393], ["S", "9b", 0.1921, 0.1317, 0.7541]], "relaxed_in": "r²SCAN", "starting_structure": "a calculated one from the Materials Cloud three-dimensional crystals database, as copied in the data set Massive Atomic Diversity"}, "values": {"host_band_gap_eV": 1.64, "stable_charges": [2, 0], "further_charges_may_be_stable": true, "transition_levels": [{"charges": "+2/0", "above_valence_band_eV": 0.27, "below_conduction_band_eV": 1.36}]}, "ground_state": {"method": "r²SCAN", "program": "our DFT code", "energy_above_hull_meV_per_atom": 32, "magnetic_order": "none"}, "notes_on_the_results": {"notes": ["VASP then ran HSE06 on three of the defect's structures and on the perfect cell, with the atoms held. Those are the states that were stable in r²SCAN or might become so, and the hybrid hasn't tested any other charge. The valence-band top is the perfect cell's highest level, moved by r²SCAN's step from its k-point to the true top, and the gap of 1.6 eV is HSE06's by our DFT code.", "As the Fermi level rises through the gap, the defect's charge goes from +2 to 0. (+2/0) lies 0.27 eV above the valence-band top and 1.36 eV below the conduction-band bottom. It takes more than one electron at once, but there the charge +1 lies 0.08 eV higher, so near that a negative U isn't shown. No negative state was found to be stable in the gap.", "Counting from the valence-band top, the study from r²SCAN's energies, in the same gap, has (+2/0) at 0.31 eV.", "At a charge of +2, it has 4 S at 2.68 to 2.98 Å and 2 Cu at 3.00 to 3.09 Å, where Cu had 4 S at 2.26 to 2.32 Å, and lies 0.8 Å off the site, and one S atom has moved 0.7 Å away from the defect's site. At a charge of 0, it has 5 S at 2.69 to 2.94 Å and 2 Cu at 2.98 to 3.05 Å, where Cu had 4 S at 2.26 to 2.32 Å, and lies 1.2 Å off the site, and 3 S atoms have moved 0.5 to 0.7 Å off their sites.", "The 4f electrons of Pr are held in the core, so any band edge, level or trapping that they would bring is left out. No run was made at a negative charge, since the search stops where PBEsol shows no level of the defect's own for more electrons, so such a state isn't ruled out. That near the valence-band top, and at so high a charge, (+2/0) may not lie in the gap at all, given the error of the correction for the cell's size."]}, "run_times": {"this_property": ["Our DFT code, r²SCAN single point (25 atoms, 3×3×3 k-mesh): 21 s on 4 vCPUs (AMD EPYC).", "Our DFT code, HSE06 single point with band energies (25 atoms, 28 k-points, bands at 2 k-points): 4.5 min on 16 vCPUs (AMD EPYC).", "Our DFT code, r²SCAN single point with band energies (25 atoms, 54 k-points, bands at 4 k-points): 17 s on 16 vCPUs (AMD EPYC).", "Our DFT code, r²SCAN DFPT Γ-point phonons, permittivity and Born charges with their ground state (25 atoms, 4×4×4 k-mesh, further k-points of its own for the field's response): 6.5 min on 16 vCPUs (AMD EPYC).", "pydefect, finite-size charge corrections, 11 runs: 2 to 3 s each on 4 vCPUs (AMD EPYC), summing to 26 s.", "Its runs, timed or not, include those on the perfect crystal, and the semilocal search for the defect's structures."]}}